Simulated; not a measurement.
{"formula": "RbNb4O6", "space_group": "P4/mmm", "property": "relaxed structure and formation energy", "method": {"name": "r²SCAN", "program": "dft", "known_error": "On oxides and halides in our tests, it missed measured formation enthalpies by 0.07 eV per atom and volumes by 1% on average. Its competing phases and elements may have used any of our builds. Put on one zero, their energies agreed within 0.13 meV per atom in nine of ten, but about one magnetic run in fifty ended in another state."}, "notes": ["A learned potential took the relaxation's first steps, and DFT finished it. No distortion of lower symmetry was looked for, except any that an order of spins or orbitals brings, so the crystal may be unstable against one.", "The hull is built from a list of measured and predicted phases of these elements, in the same method. Most of those were relaxed by a learned potential and then loosely by DFT, which in a few left the potential's cell as it was.", "In our tests the cohesive energies of 22 transition metals missed by 0.4 eV per atom on average, and a compound carries its elements' errors in proportion.", "The states at the Fermi level are averaged over about 0.1 eV.", "A label such as Nb1 counts that element's sites, in the structure's order.", "The formation energy is relative to bcc Rb, bcc Nb and O₂ molecules.", "Our list of phases has no other structure of this formula, so none was compared."], "structure": {"cell": {"a": 4.161, "c": 8.309}, "sites": [["Rb", "1a", 0, 0, 0], ["Nb", "2e", 0, 0.5, 0.5], ["Nb", "2h", 0.5, 0.5, 0.2424], ["O", "1b", 0, 0, 0.5], ["O", "1c", 0.5, 0.5, 0], ["O", "4i", 0, 0.5, 0.2478]], "relaxed_in": "r²SCAN", "before_relaxation": {"source": "a calculated one, made by putting other elements into a structure from the Materials Project or the Crystallography Open Database and relaxing it with the learned potential PET-OMat", "space_group": "P4/mmm", "cell": {"a": 4.216, "c": 8.386}, "sites": [["Rb", "1a", 0, 0, 0], ["Nb", "2e", 0, 0.5, 0.5], ["Nb", "2h", 0.5, 0.5, 0.2442], ["O", "1b", 0, 0, 0.5], ["O", "1c", 0.5, 0.5, 0], ["O", "4i", 0, 0.5, 0.2489]]}}, "values": {"formation_energy_eV_per_atom": -2.464, "energy_above_hull_meV_per_atom": 0, "cohesive_energy_eV_per_atom": 6.42, "band_gap_eV": 0.0, "states_at_fermi_level_per_eV_per_atom": 0.27, "unenhanced_sommerfeld_coefficient_mJ_per_K2_per_mol_of_atoms": 0.63, "density_g_per_cm3": 6.38, "volume_Å3_per_atom": 13.08, "magnetic_order": "none", "dimensions_of_bonding": 3, "is_polar": false, "nearest_neighbours_Å": {"Nb–O": 2.01, "Rb–O": 2.93}, "neighbours": {"Rb": "12 O (8 at 2.93 and 4 at 2.94 Å) [RbO₁₂ cuboctahedron]", "Nb1": "4 O (2 at 2.08 and 2 at 2.10 Å) and 8 Nb (4 at 2.94 and 4 at 2.98 Å)", "Nb2": "5 O (1 at 2.01 and 4 at 2.08 Å) and 4 Nb at 2.98 Å [NbO₅ square pyramid]", "O1": "4 Nb at 2.08 Å", "O2": "2 Nb at 2.01 Å (180° apart) and 4 Rb at 2.94 Å", "O3": "3 Nb (2 at 2.08 and 1 at 2.10 Å) and 2 Rb at 2.93 Å"}, "shortest_distances_of_other_pairs_Å": {"Rb–Nb": 3.57}, "lowest_mixture_of_other_formulas": [{"formula": "NbO", "space_group": "Pm-3m", "share_of_atoms": 0.545, "formation_energy_eV_per_atom": -2.218, "structure_is_from": "the Materials Project"}, {"formula": "RbNbO3", "space_group": "P-1", "share_of_atoms": 0.455, "formation_energy_eV_per_atom": -2.728, "structure_is_from": "the Materials Project"}], "energy_above_that_mixture_meV_per_atom": -14}, "notes_on_the_results": {"notes": ["Through its 4 O, Nb1 shares corners with 10 Nb (Nb–O–Nb 90 to 180°). Through its 5 O, Nb2 shares corners with 9 Nb (Nb–O–Nb 91 to 180°). That count leaves out Rb.", "The relaxed crystal is itself among the listed phases, one built by analogy with a form of KNb₄O₆.", "No lower state came from starting with parallel or opposed spins."]}, "run_times": {"relaxation_and_ground_state": ["r²SCAN single point, 17 runs: from 4 s (11 atoms, 150 k-points, light settings) to 47 s (22 atoms, 75 k-points, spin-polarised, light settings) on 4 vCPUs, summing to 4.5 min.", "r²SCAN relaxation (11 atoms, 294 k-points, 5 steps): 10 s on 4 vCPUs (Intel Xeon 6975P-C).", "r²SCAN single point with band energies (11 atoms, 294 k-points, bands at 160 k-points): 16 s on 4 vCPUs (Intel Xeon 6975P-C).", "Together these used 20 vCPU-minutes."]}}